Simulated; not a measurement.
{"material": "amorphous Y₀.₉Ta₀.₁O₁.₆ on monolayer MoSe₂", "family": "amorphous insulators on monolayer channels", "design": {"channel": "MoSe2", "host": "Y", "guest": "Ta", "share": 0.1, "nitrogen": 0}, "what": "one periodic stack of amorphous Y₀.₉Ta₀.₁O₁.₆ and monolayer MoSe₂, with two interfaces", "formula": "Mo12Ta4Y40H8O74Se24", "method": "A stack is periodic, with one perfect trigonal prismatic sheet of 12 formula units between the two faces of a film of the insulator. The film was melted and quenched alone by the learned potential PET-MAD, with every mass set to 25 u, and four hydrogens on each face, which extra anions balance (two H₂O in an oxide). Restraints kept it within 21 Å, the anions apart, and each hydrogen on an anion near its face. That potential, with D3's dispersion, laid the sheet on the film and set the stack's height. Then r²SCAN+rVV10 relaxed its atoms for up to about eight steps at Γ, and r²SCAN at one other k-point lined up the sheet and the film's middle by the potentials at their atoms. The insulator's edges are medians over 6 cells of the glass alone, which PET-MAD quenched and r²SCAN relaxed. They are from PBE0 with 1/ε∞ of exact exchange, in one snapshot of PET-MAD's zero-point and 300 K vibrations. The sheet is cut from the 2H crystal, as r²SCAN+rVV10 relaxes that. Its edges are the free sheet's in HSE06, each moved as spin–orbit coupling moves r²SCAN's. The code is our DFT code, but for the crystal, the spin–orbit shifts and the glass's ε∞, which are VASP's.", "check_against_measurements": {"summary": "This method failed its check, against 20 barriers for holes by photoemission on MoS₂ and WS₂ of one or more layers. A change of insulator was 1.31 eV off (root mean square), where 0.5 was allowed and predicting no change gives 1.28. The values were 1.0 eV off, and the worst, one each of TiO₂ and ZnO, 2.5 eV. Three changes of channel on silica were 0.95 eV off, against 0.57. Six conduction edges by internal photoemission were from 0.4 eV too low to 1.4 eV too high. These figures are from before hydrogen was tethered to the anions in the melt. The channel's gap, which the barrier for electrons subtracts, is unchecked, as are the density, the permittivity and the bonds.", "properties": {}}, "caveats": ["The barriers rest on the dipoles of the film's faces, which the potential and the assumed amount of hydrogen set, and the standard errors leave that out. The potential feels no long-range field, and nothing keeps a film unpolarised. So a stack's barriers are for the film's middle, between faces whose own can differ by 2 eV. An insulator that is grown on a sheet may meet it quite differently, and its screening of the sheet's gap isn't included.", "A stack has a gap if r²SCAN gives it over 0.3 eV at its one k-point. The others are averaged in, and the mean is unsound if they are the majority.", "By our own rule, a cell is partly crystallised if its cations' strongest Bragg peak is over half a perfect crystal's. Glassy ones have 0.15 to 0.4 of it, and some lie between.", "The hybrid's gaps of these glasses can miss those of real films by about 2 eV either way. Silica's is 9.9 eV against a measured 8.9 (Afanas'ev and Stesmans, 2000).", "The quick quench leaves defects in some films, such as molecules of water, or silicon with under four anions."], "this_stack": {"electron_barrier_ev": 2.73, "hole_barrier_ev": 1.204, "r2scan_gap_at_one_k_point_ev": 1.888}, "mean_of_all_stacks": {"electron_barrier_ev": 2.909, "hole_barrier_ev": 1.024, "percent_with_a_gap": 100.0}, "partly_crystallised": false, "strongest_bragg_peak_of_the_cations": 0.334, "closest_pair_across_without_hydrogen": {"atoms": "Se–O", "angstrom": 3.13}, "hydrogens_on_no_anion": 0, "oxygens_with_two_or_more_hydrogens": 0, "quench_ps": 15.3, "structure_from_learned_potential": {"lattice_angstrom": [[11.46, 0.0, 0.0], [-5.73, 9.924, 0.0], [0.0, 0.0, 25.246]], "sites_fractional": [["Mo", 0.1882, 0.662, 0.0609], ["Se", 0.8558, 0.3299, 0.9951], ["Se", 0.8561, 0.3293, 0.127], ["Mo", 0.3545, 0.9955, 0.0606], ["Se", 0.0204, 0.6609, 0.996], ["Se", 0.022, 0.6622, 0.1267], ["Mo", 0.1875, 0.1612, 0.0595], ["Se", 0.8566, 0.8294, 0.9946], ["Se", 0.8539, 0.8288, 0.1257], ["Mo", 0.3555, 0.4951, 0.0593], ["Se", 0.021, 0.1626, 0.9945], ["Se", 0.0215, 0.1616, 0.1254], ["Mo", 0.5232, 0.8305, 0.0596], ["Se", 0.1872, 0.4955, 0.9954], ["Se", 0.1903, 0.4956, 0.1258], ["Mo", 0.5221, 0.3295, 0.0598], ["Se", 0.1878, 0.9944, 0.9945], ["Se", 0.1883, 0.9967, 0.1263], ["Mo", 0.6888, 0.6629, 0.0596], ["Se", 0.355, 0.3276, 0.9934], ["Se", 0.3537, 0.3272, 0.124], ["Mo", 0.8546, 0.9954, 0.06], ["Se", 0.5219, 0.6625, 0.9935], ["Se", 0.5221, 0.6639, 0.1238], ["Mo", 0.692, 0.1627, 0.0609], ["Se", 0.3549, 0.8296, 0.9952], ["Se", 0.3561, 0.8294, 0.1259], ["Mo", 0.8545, 0.4946, 0.0613], ["Se", 0.5248, 0.1621, 0.9965], ["Se", 0.5238, 0.163, 0.1246], ["Mo", 0.0217, 0.829, 0.0609], ["Se", 0.6898, 0.4959, 0.9948], ["Se", 0.6861, 0.4962, 0.1259], ["Mo", 0.0211, 0.3288, 0.0607], ["Se", 0.6893, 0.9966, 0.9941], ["Se", 0.6885, 0.9945, 0.126], ["O", 0.4162, 0.4783, 0.2261], ["O", 0.2413, 0.2204, 0.6903], ["O", 0.1156, 0.7109, 0.7614], ["Y", 0.1107, 0.8603, 0.8123], ["Y", 0.06, 0.5057, 0.7916], ["Y", 0.2282, 0.3667, 0.4901], ["Y", 0.6802, 0.2522, 0.4583], ["O", 0.3166, 0.3343, 0.5622], ["Y", 0.3709, 0.6489, 0.4161], ["Y", 0.65, 0.8893, 0.7963], ["O", 0.8297, 0.8614, 0.5018], ["O", 0.1676, 0.5141, 0.4587], ["Y", 0.9073, 0.2952, 0.6898], ["Y", 0.9906, 0.3726, 0.4069], ["O", 0.2772, 0.0278, 0.5073], ["Y", 0.7644, 0.4308, 0.5965], ["O", 0.2747, 0.5128, 0.6379], ["O", 0.801, 0.3244, 0.7682], ["O", 0.6709, 0.2924, 0.6678], ["O", 0.7665, 0.656, 0.3881], ["Y", 0.7479, 0.9475, 0.6672], ["O", 0.1295, 0.6862, 0.5528], ["Y", 0.5654, 0.0857, 0.6234], ["Y", 0.3391, 0.8178, 0.73], ["O", 0.4891, 0.4887, 0.6927], ["O", 0.4294, 0.1628, 0.2392], ["O", 0.7259, 0.3913, 0.2552], ["Y", 0.3137, 0.9312, 0.4319], ["O", 0.5365, 0.2768, 0.7637], ["O", 0.7018, 0.7452, 0.6383], ["Y", 0.0457, 0.0888, 0.7392], ["O", 0.5478, 0.6669, 0.5365], ["O", 0.1887, 0.7707, 0.6612], ["Y", 0.779, 0.4995, 0.3335], ["O", 0.0088, 0.5173, 0.6979], ["O", 0.0471, 0.1788, 0.531], ["Y", 0.5573, 0.8699, 0.5277], ["O", 0.6007, 0.062, 0.8086], ["O", 0.2883, 0.6075, 0.7652], ["Y", 0.47, 0.5404, 0.6062], ["Ta", 0.645, 0.6977, 0.344], ["Y", 0.0913, 0.163, 0.3644], ["O", 0.5756, 0.401, 0.863], ["O", 0.5621, 0.379, 0.3418], ["Ta", 0.001, 0.6991, 0.7002], ["Y", 0.863, 0.1925, 0.5447], ["Y", 0.2765, 0.4301, 0.7213], ["O", 0.9309, 0.366, 0.6048], ["O", 0.4521, 0.623, 0.3343], ["O", 0.5642, 0.4117, 0.6006], ["O", 0.179, 0.5111, 0.864], ["O", 0.0201, 0.982, 0.2991], ["Ta", 0.1815, 0.7144, 0.3012], ["O", 0.4842, 0.8054, 0.8561], ["Y", 0.238, 0.899, 0.5826], ["Y", 0.2823, 0.462, 0.2926], ["O", 0.9761, 0.9766, 0.4125], ["Y", 0.8506, 0.769, 0.5758], ["O", 0.8227, 0.4052, 0.3966], ["O", 0.4117, 0.823, 0.4641], ["O", 0.6065, 0.6781, 0.8025], ["O", 0.0761, 0.7943, 0.4471], ["O", 0.2795, 0.7521, 0.364], ["Y", 0.395, 0.5899, 0.8356], ["Y", 0.64, 0.6018, 0.4727], ["O", 0.1861, 0.5766, 0.2659], ["O", 0.4154, 0.1361, 0.8873], ["Y", 0.0026, 0.5984, 0.4888], ["O", 0.3194, 0.937, 0.7963], ["Y", 0.4661, 0.2831, 0.6767], ["O", 0.3405, 0.3949, 0.8001], ["O", 0.937, 0.5673, 0.8376], ["O", 0.8224, 0.6134, 0.7372], ["Y", 0.1247, 0.5682, 0.6205], ["O", 0.2383, 0.8608, 0.2576], ["O", 0.0594, 0.9471, 0.5802], ["Y", 0.3652, 0.2297, 0.8194], ["Y", 0.424, 0.2906, 0.4046], ["O", 0.6768, 0.6109, 0.287], ["O", 0.6404, 0.231, 0.5508], ["O", 0.5732, 0.3757, 0.4715], ["Ta", 0.6228, 0.1675, 0.7487], ["Y", 0.7481, 0.4706, 0.8051], ["O", 0.0031, 0.6605, 0.3224], ["O", 0.7089, 0.0609, 0.4811], ["O", 0.7514, 0.8778, 0.334], ["O", 0.1523, 0.0702, 0.8076], ["O", 0.2851, 0.2595, 0.3054], ["O", 0.6034, 0.744, 0.4198], ["O", 0.8985, 0.3606, 0.4907], ["Y", 0.2365, 0.0465, 0.2813], ["Y", 0.4454, 0.2413, 0.5395], ["Y", 0.9968, 0.8252, 0.3736], ["Y", 0.7811, 0.9593, 0.4252], ["O", 0.3756, 0.1211, 0.6131], ["Y", 0.07, 0.0045, 0.4899], ["Y", 0.1406, 0.1591, 0.6095], ["O", 0.7191, 0.106, 0.7034], ["O", 0.1517, 0.3815, 0.3584], ["O", 0.0591, 0.3076, 0.7461], ["Y", 0.6651, 0.6677, 0.723], ["O", 0.2105, 0.2039, 0.4392], ["O", 0.8174, 0.5919, 0.5264], ["O", 0.4805, 0.1348, 0.4223], ["O", 0.7068, 0.0205, 0.5925], ["O", 0.4148, 0.4793, 0.443], ["O", 0.8283, 0.9303, 0.7473], ["O", 0.2158, 0.9833, 0.3615], ["O", 0.039, 0.8745, 0.7185], ["O", 0.9136, 0.6458, 0.6314], ["O", 0.911, 0.1658, 0.3935], ["O", 0.5518, 0.828, 0.7203], ["Y", 0.4125, 0.9429, 0.8688], ["O", 0.9625, 0.1217, 0.6562], ["O", 0.1907, 0.8323, 0.8888], ["Y", 0.5222, 0.3787, 0.26], ["O", 0.4676, 0.0475, 0.7049], ["O", 0.4284, 0.8983, 0.5833], ["H", 0.7809, 0.402, 0.2248], ["H", 0.4791, 0.1221, 0.2259], ["H", 0.9279, 0.9531, 0.2892], ["H", 0.468, 0.5632, 0.208], ["H", 0.134, 0.7489, 0.907], ["H", 0.5866, 0.4431, 0.897], ["H", 0.1362, 0.4882, 0.8981], ["H", 0.4964, 0.2186, 0.8971]]}, "structure_after_r2scan": {"lattice_angstrom": [[11.46, 0.0, 0.0], [-5.73, 9.924, 0.0], [0.0, 0.0, 25.246]], "sites_fractional": [["Mo", 0.2328, 0.6597, 0.0589], ["Se", 0.9013, 0.3271, 0.9929], ["Se", 0.9004, 0.3263, 0.1251], ["Mo", 0.3991, 0.9934, 0.0589], ["Se", 0.0653, 0.6582, 0.9934], ["Se", 0.0666, 0.6593, 0.1253], ["Mo", 0.2335, 0.1595, 0.0589], ["Se", 0.9016, 0.8268, 0.9923], ["Se", 0.8994, 0.8257, 0.1244], ["Mo", 0.4005, 0.4933, 0.0586], ["Se", 0.0673, 0.1603, 0.9929], ["Se", 0.0664, 0.159, 0.1248], ["Mo", 0.5667, 0.8275, 0.0577], ["Se", 0.2335, 0.4929, 0.9935], ["Se", 0.2342, 0.4936, 0.1248], ["Mo", 0.5673, 0.3268, 0.058], ["Se", 0.2319, 0.9929, 0.9933], ["Se", 0.2324, 0.9926, 0.125], ["Mo", 0.734, 0.6603, 0.0578], ["Se", 0.3994, 0.3261, 0.9927], ["Se", 0.4012, 0.3268, 0.1238], ["Mo", 0.9002, 0.9925, 0.0584], ["Se", 0.5663, 0.6596, 0.992], ["Se", 0.5679, 0.6617, 0.1233], ["Mo", 0.7352, 0.1596, 0.0587], ["Se", 0.3983, 0.827, 0.9927], ["Se", 0.4004, 0.8267, 0.1245], ["Mo", 0.8999, 0.4926, 0.0591], ["Se", 0.5685, 0.159, 0.9932], ["Se", 0.5683, 0.1605, 0.1239], ["Mo", 0.0666, 0.8258, 0.059], ["Se", 0.7348, 0.4934, 0.9924], ["Se", 0.7327, 0.4941, 0.1241], ["Mo", 0.0671, 0.3266, 0.0591], ["Se", 0.7345, 0.9937, 0.9922], ["Se", 0.7333, 0.9919, 0.1242], ["O", 0.4072, 0.4844, 0.2258], ["O", 0.2289, 0.2225, 0.6907], ["O", 0.1041, 0.7133, 0.7639], ["Y", 0.0995, 0.8682, 0.8118], ["Y", 0.0467, 0.5043, 0.7916], ["Y", 0.214, 0.3669, 0.4902], ["Y", 0.6677, 0.2526, 0.4574], ["O", 0.3042, 0.3342, 0.5616], ["Y", 0.3577, 0.6487, 0.4168], ["Y", 0.6392, 0.8932, 0.7963], ["O", 0.8163, 0.8632, 0.5023], ["O", 0.1549, 0.5161, 0.4596], ["Y", 0.8957, 0.297, 0.6895], ["Y", 0.9785, 0.374, 0.4064], ["O", 0.2617, 0.0262, 0.5088], ["Y", 0.7515, 0.4335, 0.5971], ["O", 0.258, 0.5079, 0.6378], ["O", 0.7888, 0.3256, 0.7678], ["O", 0.6582, 0.2949, 0.6685], ["O", 0.7538, 0.6536, 0.3879], ["Y", 0.7354, 0.9494, 0.6673], ["O", 0.115, 0.6892, 0.5551], ["Y", 0.5539, 0.0878, 0.6234], ["Y", 0.3278, 0.8222, 0.7311], ["O", 0.4768, 0.4907, 0.6927], ["O", 0.4107, 0.1602, 0.2353], ["O", 0.7067, 0.3954, 0.2526], ["Y", 0.2993, 0.9307, 0.4338], ["O", 0.5245, 0.2789, 0.7642], ["O", 0.6907, 0.747, 0.6393], ["Y", 0.0328, 0.0927, 0.7397], ["O", 0.5355, 0.669, 0.5373], ["O", 0.1768, 0.7734, 0.6633], ["Y", 0.7641, 0.4972, 0.3321], ["O", 0.997, 0.5203, 0.6992], ["O", 0.0333, 0.1818, 0.5312], ["Y", 0.5452, 0.8718, 0.5286], ["O", 0.589, 0.065, 0.8087], ["O", 0.2759, 0.6087, 0.7641], ["Y", 0.4559, 0.5387, 0.606], ["Ta", 0.6325, 0.6973, 0.3448], ["Y", 0.0808, 0.1626, 0.3656], ["O", 0.5631, 0.4006, 0.8645], ["O", 0.5471, 0.3747, 0.343], ["Ta", 0.9892, 0.7014, 0.7021], ["Y", 0.8489, 0.1965, 0.5444], ["Y", 0.2646, 0.4306, 0.7211], ["O", 0.9194, 0.3709, 0.6048], ["O", 0.4391, 0.6234, 0.3346], ["O", 0.5503, 0.4114, 0.6008], ["O", 0.169, 0.5164, 0.8646], ["O", 0.0079, 0.9829, 0.3], ["Ta", 0.1663, 0.7128, 0.3018], ["O", 0.4681, 0.8085, 0.854], ["Y", 0.2249, 0.9026, 0.5848], ["Y", 0.2688, 0.4627, 0.2931], ["O", 0.9642, 0.9761, 0.4132], ["Y", 0.8386, 0.7713, 0.5769], ["O", 0.8024, 0.3897, 0.3913], ["O", 0.4011, 0.8245, 0.4639], ["O", 0.5943, 0.6823, 0.8027], ["O", 0.0628, 0.7934, 0.4479], ["O", 0.2637, 0.7482, 0.3644], ["Y", 0.3817, 0.5933, 0.8338], ["Y", 0.6287, 0.604, 0.474], ["O", 0.1684, 0.5727, 0.2672], ["O", 0.4039, 0.1392, 0.8904], ["Y", 0.9927, 0.6006, 0.4906], ["O", 0.3087, 0.9496, 0.7958], ["Y", 0.4533, 0.2839, 0.6769], ["O", 0.3297, 0.3966, 0.8003], ["O", 0.9234, 0.5571, 0.8406], ["O", 0.813, 0.6174, 0.7407], ["Y", 0.1129, 0.5713, 0.6223], ["O", 0.2249, 0.8592, 0.2577], ["O", 0.0459, 0.9505, 0.5814], ["Y", 0.3529, 0.2309, 0.8199], ["Y", 0.413, 0.2949, 0.407], ["O", 0.6577, 0.6054, 0.2878], ["O", 0.6309, 0.2334, 0.5514], ["O", 0.5645, 0.3796, 0.4724], ["Ta", 0.6107, 0.1698, 0.7484], ["Y", 0.7363, 0.4695, 0.8069], ["O", 0.9883, 0.6589, 0.3233], ["O", 0.6963, 0.063, 0.481], ["O", 0.7413, 0.8766, 0.3336], ["O", 0.1396, 0.0759, 0.8088], ["O", 0.273, 0.2586, 0.3038], ["O", 0.5923, 0.7437, 0.4197], ["O", 0.8853, 0.3639, 0.4889], ["Y", 0.2215, 0.0428, 0.2816], ["Y", 0.4337, 0.2408, 0.5392], ["Y", 0.9836, 0.824, 0.3746], ["Y", 0.7694, 0.9603, 0.4263], ["O", 0.3647, 0.1232, 0.6134], ["Y", 0.0574, 0.0067, 0.4911], ["Y", 0.1277, 0.1635, 0.6098], ["O", 0.707, 0.1088, 0.7027], ["O", 0.1457, 0.3828, 0.3608], ["O", 0.0466, 0.3091, 0.7467], ["Y", 0.6538, 0.6696, 0.7235], ["O", 0.1989, 0.2031, 0.4403], ["O", 0.8058, 0.5948, 0.5277], ["O", 0.4628, 0.1357, 0.4263], ["O", 0.6947, 0.0225, 0.5923], ["O", 0.4021, 0.4797, 0.4441], ["O", 0.8158, 0.932, 0.7472], ["O", 0.2023, 0.9784, 0.3614], ["O", 0.0289, 0.8775, 0.721], ["O", 0.9001, 0.6485, 0.634], ["O", 0.9036, 0.1674, 0.3953], ["O", 0.5398, 0.8311, 0.7206], ["Y", 0.4003, 0.9475, 0.8676], ["O", 0.9501, 0.1252, 0.657], ["O", 0.1775, 0.8256, 0.8879], ["Y", 0.4997, 0.3723, 0.2623], ["O", 0.4554, 0.049, 0.7048], ["O", 0.4151, 0.9006, 0.5834], ["H", 0.7443, 0.3568, 0.2293], ["H", 0.4574, 0.1166, 0.2216], ["H", 0.9133, 0.9514, 0.293], ["H", 0.4757, 0.5768, 0.2198], ["H", 0.1242, 0.7287, 0.8917], ["H", 0.5722, 0.4514, 0.896], ["H", 0.1227, 0.4981, 0.8979], ["H", 0.4835, 0.2247, 0.8987]]}, "definitions": "The barrier for holes is the channel's valence edge less the insulator's, and that for electrons is the insulator's conduction edge less the channel's. By our own rule, the glass's valence edge passes over one filled level for every 20 anions, which in oxides usually puts it 0.2 to 0.7 eV under the highest, and with nitrogen can put it further. Its conduction edge passes over up to as many empty levels that are spread over fewer than ten atoms.", "run_times": ["r²SCAN and HSE06 on the channel in our DFT code, 2 runs (3 to 12 atoms): 10 to 58 s each on 16 vCPUs (AMD EPYC).", "melt, quench and vibrations of the glass with PET-MAD, 6 runs (99 atoms): 1,136 to 1,350 s each on 4 vCPUs (AMD EPYC, Intel Xeon).", "r²SCAN relaxation of the glass in our DFT code, 6 runs (99 atoms): 85 to 481 s each on 16 vCPUs (AMD EPYC, Intel Xeon).", "levels of the glass in our DFT code, once with HSE06 and twice with dielectric-dependent PBE0, 6 runs (99 atoms): 173 to 335 s each on 16 vCPUs (AMD EPYC).", "melt and quench of the film with PET-MAD, 16 runs (126 atoms): 772 to 1,404 s each on 4 vCPUs (AMD EPYC, Intel Xeon).", "relaxation of the sheet on the film with PET-MAD and D3, 16 runs (162 atoms): 324 to 1,175 s each on 4 vCPUs (AMD EPYC, Intel Xeon).", "r²SCAN+rVV10 relaxation of the stack in our DFT code, 16 runs (162 atoms): 83 to 150 s each on 16 vCPUs (AMD EPYC)."]}